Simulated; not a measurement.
{"formula": "TiCr2Mn3", "space_group": "P4/mmm", "property": "plasma frequency and Fermi velocity", "method": {"name": "r²SCAN", "program": "The DFT code and BoltzTraP2 26.3.1", "known_error": "In our tests on 28 metals, its plasma frequencies missed the measured ones by 13% in the median and were mostly too high, most of all in the magnets Fe and FeSn, at 1.7 and 2.6 times the measured."}, "notes": ["BoltzTraP2 interpolated the bands from 544 irreducible k-points. The sums over the Fermi surface are at 300 K, without spin–orbit coupling. The plasma frequency is Drude's, unscreened. All electrons are taken to have one mean free path λ, which isn't calculated. Correlations that make electrons heavier are left out.", "These are the figures of the magnetic order that is given, and can change much with that order.", "The remaining notes are on the crystal's structure and ground state.", "r²SCAN puts the magnetic metals Cr, Fe and Co too low in energy beside many of their compounds, so one that has been made can seem unstable, most of all where that element is among its competing phases.", "r²SCAN can give a metal moments that are too large, or that the real one lacks, and can choose the wrong order.", "r²SCAN's large moments on Cr or Mn made several metals' volumes over 5% too large in our tests."], "values": {"plasma_frequency_eV": 4.97, "rms_fermi_velocity_1e5_m_per_s": 4.58, "resistivity_times_mean_free_path_1e-16_ohm_m2": 9.95, "lowest_plasma_frequency_eV": 4.54, "highest_plasma_frequency_eV": 5.17, "resistivity_times_mean_free_path_along_best_axis_1e-16_ohm_m2": 8.63, "resistivity_times_mean_free_path_along_worst_axis_1e-16_ohm_m2": 14.4, "spin_polarisation_of_current_percent": 55}, "structure": {"cell": {"a": 3.016, "c": 9.37}, "sites": [["Ti", "1a", 0, 0, 0], ["Cr", "2g", 0, 0, 0.3371], ["Mn", "1d", 0.5, 0.5, 0.5], ["Mn", "2h", 0.5, 0.5, 0.175]], "relaxed_in": "r²SCAN", "starting_structure": "a calculated one from the Alexandria database"}, "ground_state": {"method": "r²SCAN", "program": "dft", "energy_above_hull_meV_per_atom": 7, "magnetic_order": "ferrimagnetic"}, "notes_on_the_results": {"notes": ["The plasma frequency is 5.17 eV in the ab plane and 4.54 along c, with a root mean square of 4.97.", "The resistivity times λ is 8.63 × 10⁻¹⁶ Ω m² in the ab plane and 14.4 along c, with a harmonic mean of 9.95.", "The mean plasma frequency is 4.37 eV for the majority spin and 2.36 eV for the minority spin, which add in squares. In these sums the two spins have 0.32 and 0.32 states per eV and atom, with root-mean-square velocities of 5.67 and 3.09 × 10⁵ m/s. With one relaxation time, the current's spin polarisation is 55%, in favour of the majority spin."]}, "run_times": {"this_property": ["r²SCAN single point with band energies (6 atoms, 1,014 k-points, bands at 98 k-points, spin-polarised): 24 s on 4 vCPUs (AMD EPYC).", "r²SCAN single point with band energies, 4 runs (6 atoms, 1,014 k-points, spin-polarised): from 13 s (bands at 234 k-points) to 15 s (bands at 320 k-points) on 16 vCPUs (AMD EPYC), summing to 55 s.", "BoltzTraP2, band interpolation and Boltzmann transport, 3 runs (6 atoms): from 11 s (13 bands, 98 irreducible k-points) to 14 s (14 bands, 234 irreducible k-points) on 4 vCPUs (AMD EPYC), summing to 38 s.", "Together these used 19 vCPU-minutes."]}}